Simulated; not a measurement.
{"formula": "Sr2MnMoO6", "space_group": "I4/m", "property": "Bader charges", "method": {"name": "r²SCAN+U (U = 1.7 eV on Mn and 2.7 eV on Mo), with Bader's analysis of the density", "program": "our DFT code", "known_error": "In our tests on over 100 crystals, our DFT code's and VASP's mean charges of an element differed by 0.01 e in the median, and by about 0.3 e at most, in perchlorates, where our DFT code's match a calculation with all the electrons."}, "notes": ["A Bader charge is not an oxidation state: in a salt it's usually smaller, and in an alloy it also counts how the atoms share the space.", "Our own script averages the atoms' charges, and gives any maximum of the density on a bond between two like atoms of a non-metal or metalloid to those atoms.", "The remaining notes are on the crystal's structure and ground state.", "In our tests on oxides of divalent Mn or Ni, the gap in r²SCAN with a U was mostly too narrow, by up to 1.8 eV.", "r²SCAN+U can choose the wrong magnetic order, or give one to a crystal that really has none."], "values": {"mean_charges_e": {"Sr": 1.64, "Mn": 1.58, "Mo": 2.89, "O": -1.29}, "mean_basin_volumes_Å3": {"Sr": 16.1, "Mn": 9.1, "Mo": 8.2, "O": 13.1}}, "structure": {"cell": {"a": 5.613, "c": 8.129}, "sites": [["Sr", "4d", 0, 0.5, 0.25], ["Mn", "2a", 0, 0, 0], ["Mo", "2b", 0, 0, 0.5], ["O", "4e", 0, 0, 0.2634], ["O", "8h", 0.2132, 0.3144, 0]], "relaxed_in": "r²SCAN+U (U = 1.7 eV on Mn and 2.7 eV on Mo)", "starting_structure": "a calculated one from the Materials Project"}, "ground_state": {"method": "r²SCAN+U", "program": "our DFT code", "energy_above_hull_meV_per_atom": 0, "magnetic_order": "antiferromagnetic"}, "notes_on_the_results": {"notes": ["The remaining notes are on the crystal's structure and ground state.", "The crystal's relaxation began in space group P4/m with 20 atoms in the primitive cell, and ended within 0.03 Å of the higher symmetry of space group I4/m."]}, "run_times": {"this_property": ["Our DFT code, r²SCAN+U single point with Bader charges (40 atoms, 96 k-points, spin-polarised): 43 s on 16 vCPUs (AMD EPYC)."]}}